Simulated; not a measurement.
{"material": "amorphous SiO₂/largely crystalline HfO₂ with an oxide layer of 50% Dy and 50% Ga", "family": "dipole layers between amorphous silica and largely crystalline hafnia", "design": {"dopant": "Ga", "codopant": "Dy", "share": 50}, "added_cations_1e14_per_cm2": {"Dy": 3.63, "Ga": 3.63}, "method": "Learned potentials made this structure. NEP89 quenched the two films, and PET-MAD relaxed them, and then, with every mass set to 25 u, melted the middle of the stack at 5000 K, held it at 3200 K for 4.5 ps, cooled it to 1400 K in 9 ps and then to 100 K, and relaxed it. r²SCAN in our DFT code at 500 eV (PAW, Γ point, dipole correction) then relaxed it for up to 12 steps, towards 0.12 eV/Å. Atoms tagged 0 stayed where the potentials put them, and those tagged 2 moved as one body. The undoped stacks' and crystalline oxides' values were calculated beforehand in our DFT code, with the same PAW files. A threshold shift is the vacuum step of a blank, which is the same stack with a layer of HfO₂, less this stack's. The learned potential is poor for open 4f shells, so it melted Y in place of Dy, and only the DFT relaxation tells the two apart. There Dy is trivalent, with its 4f electrons held in the core, so their levels are left out of the gap.", "check_against_measurements": "This method missed its check: for six elements, differences between mean shifts were 0.32 V off, where 0.25 was allowed and predicting no change gives 0.44. That supports a large change's direction, and not its size. The other quantities are unchecked. Measured with Dy alone, in other stacks: about −0.25 V from a 1 nm cap, of which an unknown share reached the interface (Van Elshocht et al., Journal of Vacuum Science and Technology B 27, 209, 2009). No measured shift was compared for Ga.", "limits": "There is no silicon channel, gate metal or fixed charge, and the layer was put at the interface by hand. The potentials have no explicit long-range electrostatics. PET-MAD's energies favour large dipoles more than r²SCAN's do, so it probably exaggerates differences between layers. The slab's free faces can set its gap. The melt's height is fixed by an assumed volume for each oxide, which the added thickness mostly repeats.", "note": "This is one small glass. Its step scatters from glass to glass by 0.6 to 1.2 V, depending on the layer, so only the mean of many is a prediction. A state's shares are as our DFT code divides it among the atoms, and another division would give other shares.", "caution": "Some of these results are doubtful; see the notes after them.", "zero_of_the_shifts": "The blank only adds HfO₂ to HfO₂, which should shift nothing, yet its vacuum step lies 0.26 ± 0.05 V from that of the stack with no layer, for an unknown cause. So the zero of these shifts is unsure by about that much, and those from the blank were mostly more negative than the measured ones. This layer's mean shift is negative from the blank and positive from the stack with no layer, so the calculation doesn't show which way it moves a threshold.", "threshold_shift_of_all_cells_V": {"mean": -0.204, "standard_error": 0.069, "cells": 127, "mean_from_the_stack_with_no_layer": 0.061}, "r2SCAN": {"vacuum_step_hafnia_less_silica_eV": -0.742, "slab_gap_eV": 4.108, "highest_filled_state_shares": {"O": 0.94, "Si": 0.0, "Hf": 0.04, "Dy": 0.02, "Ga": 0.0}, "lowest_empty_state_shares": {"O": 0.4, "Si": 0.0, "Hf": 0.57, "Dy": 0.02, "Ga": 0.01}, "threshold_shift_V": -0.851, "largest_force_left_eV_per_angstrom": 0.106, "dopants": {"Dy": {"effective_coordination_number": 5.49, "oxygen_bond_angstrom": 2.234, "share_of_its_oxygens_on_Si": 0.21, "share_of_its_oxygens_on_Hf": 0.74}, "Ga": {"effective_coordination_number": 4.15, "oxygen_bond_angstrom": 1.868, "share_of_its_oxygens_on_Si": 0.31, "share_of_its_oxygens_on_Hf": 0.46}}, "Si_O_Si_bridges": 44, "oxygens_on_one_Si": 8, "O_O_bonds": 0}, "structure_from_the_learned_potentials": {"cell_angstrom": [10.5, 10.5, 29.0], "elements": "O O O Si O O Si O O Si Si Si O O Si Si O Si O Si O Si Si Si O O Si O Si O O O Si Si O O Si O O Si O O Si O O O O O O O O O O Si O Si Si O O Si O O O O O O O O Si O O O O O O O Hf Hf Hf Hf Hf Hf O Hf O Hf O O O O Hf O Hf O O O Hf O O Hf O O O O O O Hf Hf O O O O Hf Hf O O O O O O O O O O Hf O O O O O Hf Hf Hf Hf O Hf O Hf O O O O O Hf O O O O Dy O O O O Ga Ga Dy O O Ga Ga Dy O O Dy", "tags": "10010000100000111011110111110010001010000100001011110011000110000111010121122221211111121222112222112211111121212121211121222121221122221212122111111111111111111111", "positions_angstrom": [[1.302, 10.395, 12.801], [1.394, 6.51, 7.458], [8.62, 4.161, 5.201], [0.493, 6.549, 11.001], [8.257, 10.079, 8.74], [5.277, 7.773, 5.672], [3.845, 8.242, 6.24], [9.301, 0.424, 6.639], [4.903, 8.316, 10.23], [4.896, 7.31, 8.951], [1.675, 0.043, 8.826], [8.517, 4.153, 8.329], [9.757, 8.275, 7.372], [2.667, 0.768, 7.789], [8.369, 10.001, 10.357], [6.97, 2.27, 11.083], [7.634, 0.816, 11.04], [6.628, 7.547, 6.526], [4.343, 5.922, 9.654], [2.607, 0.115, 11.879], [4.036, 2.184, 9.934], [8.703, 5.859, 17.086], [4.367, 3.67, 6.243], [4.549, 8.206, 11.815], [2.898, 1.456, 16.432], [9.874, 5.46, 11.554], [8.344, 4.986, 11.24], [0.569, 7.613, 12.203], [2.022, 5.938, 6.076], [6.277, 7.185, 8.093], [7.374, 6.119, 11.939], [3.202, 4.806, 6.109], [3.911, 0.792, 6.779], [8.727, 9.536, 7.29], [6.517, 2.639, 9.566], [3.847, 7.892, 7.844], [7.366, 7.785, 12.147], [3.892, 2.138, 5.821], [4.679, 3.568, 7.833], [0.535, 7.675, 8.179], [0.061, 2.708, 6.37], [9.113, 4.499, 13.899], [7.195, 4.681, 5.871], [7.486, 8.92, 6.459], [1.434, 8.998, 8.422], [0.747, 5.16, 5.359], [8.453, 6.955, 18.244], [3.81, 9.864, 5.998], [10.475, 7.128, 9.597], [9.845, 9.875, 10.934], [5.888, 8.126, 12.713], [2.268, 0.049, 10.318], [7.202, 4.192, 7.409], [10.064, 4.243, 6.02], [7.732, 5.981, 15.762], [3.435, 5.625, 10.982], [5.148, 2.332, 8.761], [7.341, 6.294, 5.81], [0.371, 0.977, 8.625], [4.114, 2.601, 11.49], [7.577, 8.622, 10.791], [2.702, 7.331, 5.486], [9.688, 4.899, 7.472], [8.979, 2.593, 8.445], [5.714, 4.137, 5.393], [1.864, 5.751, 10.679], [3.745, 4.178, 11.646], [8.215, 4.986, 9.654], [9.943, 1.676, 7.494], [3.772, 6.779, 12.115], [5.21, 1.019, 7.775], [3.69, 9.477, 12.263], [10.018, 0.849, 23.799], [9.99, 1.176, 16.352], [1.718, 9.386, 17.914], [1.269, 3.242, 21.783], [3.021, 4.66, 22.265], [1.269, 1.997, 23.371], [8.274, 7.242, 23.374], [1.179, 2.972, 19.734], [6.521, 4.661, 22.264], [1.159, 2.457, 16.441], [10.039, 9.292, 20.054], [8.454, 3.451, 19.552], [2.5, 6.714, 16.351], [2.933, 5.59, 14.748], [6.522, 4.046, 20.066], [8.28, 8.491, 21.792], [1.286, 3.977, 17.947], [1.27, 5.77, 21.984], [10.022, 9.906, 22.277], [1.272, 8.491, 21.791], [3.203, 0.508, 18.279], [10.112, 4.499, 20.196], [10.025, 8.538, 23.754], [3.02, 8.54, 23.747], [8.27, 1.995, 23.369], [3.018, 3.292, 23.74], [0.116, 8.59, 14.848], [2.522, 5.636, 18.285], [10.019, 3.291, 23.745], [4.769, 0.521, 21.98], [6.212, 7.054, 19.764], [1.178, 1.425, 18.312], [8.659, 4.389, 17.753], [3.026, 9.742, 20.165], [4.817, 8.486, 19.642], [0.698, 8.01, 16.731], [4.772, 5.774, 21.976], [7.91, 1.77, 18.498], [6.518, 3.291, 23.735], [2.9, 4.521, 20.092], [3.018, 9.908, 22.273], [7.884, 7.99, 19.801], [3.025, 6.097, 23.793], [6.662, 9.572, 20.066], [8.272, 0.518, 21.985], [3.15, 1.987, 19.73], [8.527, 8.128, 13.205], [7.297, 0.061, 16.178], [3.02, 0.851, 23.796], [0.694, 2.494, 14.455], [1.268, 0.519, 21.986], [4.767, 3.248, 21.781], [6.52, 9.909, 22.273], [6.523, 2.806, 15.792], [6.522, 6.098, 23.792], [4.778, 4.842, 14.64], [8.276, 3.242, 21.783], [8.273, 5.771, 21.981], [9.069, 10.167, 15.516], [4.65, 3.385, 19.548], [4.768, 1.997, 23.365], [4.773, 7.244, 23.371], [10.021, 6.096, 23.797], [10.022, 4.657, 22.269], [0.864, 6.916, 18.546], [1.272, 7.243, 23.375], [5.081, 1.914, 18.038], [6.523, 8.54, 23.745], [9.923, 2.023, 20.02], [4.771, 8.496, 21.789], [6.518, 0.851, 23.793], [1.46, 8.428, 19.704], [0.178, 2.738, 11.883], [5.633, 2.328, 12.032], [9.362, 0.195, 13.56], [4.244, 4.541, 17.892], [7.018, 4.416, 14.509], [1.29, 5.413, 13.624], [7.823, 3.517, 11.732], [2.437, 3.995, 15.663], [9.58, 9.116, 17.184], [6.755, 1.51, 17.128], [0.161, 1.379, 13.05], [9.804, 6.542, 14.158], [3.219, 7.194, 19.434], [4.589, 9.61, 18.057], [10.21, 9.214, 12.639], [0.256, 3.907, 13.264], [9.716, 0.448, 18.552], [3.147, 1.602, 12.298], [10.147, 6.26, 16.326], [4.399, 3.13, 16.192]]}, "structure_after_r2SCAN": {"cell_angstrom": [10.5, 10.5, 29.0], "elements": "O O O Si O O Si O O Si Si Si O O Si Si O Si O Si O Si Si Si O O Si O Si O O O Si Si O O Si O O Si O O Si O O O O O O O O O O Si O Si Si O O Si O O O O O O O O Si O O O O O O O Hf Hf Hf Hf Hf Hf O Hf O Hf O O O O Hf O Hf O O O Hf O O Hf O O O O O O Hf Hf O O O O Hf Hf O O O O O O O O O O Hf O O O O O Hf Hf Hf Hf O Hf O Hf O O O O O Hf O O O O Dy O O O O Ga Ga Dy O O Ga Ga Dy O O Dy", "tags": "10010000100000111011110111110010001010000100001011110011000110000111010121122221211111121222112222112211111121212121211121222121221122221212122111111111111111111111", "positions_angstrom": [[1.411, 10.308, 12.796], [1.394, 6.51, 7.458], [8.62, 4.161, 5.201], [0.557, 6.5, 10.973], [8.257, 10.079, 8.74], [5.277, 7.773, 5.672], [3.845, 8.242, 6.24], [9.301, 0.424, 6.639], [4.962, 8.315, 10.221], [4.896, 7.31, 8.951], [1.675, 0.043, 8.826], [8.517, 4.153, 8.329], [9.757, 8.275, 7.372], [2.667, 0.768, 7.789], [8.408, 9.956, 10.353], [7.019, 2.22, 11.058], [7.626, 0.737, 11.041], [6.628, 7.547, 6.526], [4.395, 5.909, 9.651], [2.694, 0.079, 11.861], [4.046, 2.193, 9.934], [9.055, 5.734, 17.142], [4.367, 3.67, 6.243], [4.659, 8.184, 11.814], [3.209, 1.374, 16.464], [10.002, 5.345, 11.473], [8.451, 4.911, 11.245], [0.622, 7.552, 12.188], [2.022, 5.938, 6.076], [6.277, 7.185, 8.093], [7.505, 6.052, 11.963], [3.202, 4.806, 6.109], [3.911, 0.792, 6.779], [8.727, 9.536, 7.29], [6.537, 2.596, 9.549], [3.847, 7.892, 7.844], [7.496, 7.711, 12.158], [3.892, 2.138, 5.821], [4.679, 3.568, 7.833], [0.535, 7.675, 8.179], [0.061, 2.708, 6.37], [9.27, 4.469, 13.819], [7.195, 4.681, 5.871], [7.486, 8.92, 6.459], [1.434, 8.998, 8.422], [0.747, 5.16, 5.359], [8.852, 6.789, 18.336], [3.81, 9.864, 5.998], [10.504, 7.113, 9.595], [9.898, 9.877, 10.907], [6.012, 8.091, 12.692], [2.314, 0.024, 10.305], [7.202, 4.192, 7.409], [10.064, 4.243, 6.02], [8.063, 5.941, 15.836], [3.508, 5.611, 10.991], [5.148, 2.332, 8.761], [7.341, 6.294, 5.81], [0.371, 0.977, 8.625], [4.167, 2.586, 11.493], [7.695, 8.535, 10.786], [2.702, 7.331, 5.486], [9.688, 4.899, 7.472], [8.979, 2.593, 8.445], [5.714, 4.137, 5.393], [1.953, 5.758, 10.646], [3.802, 4.164, 11.664], [8.225, 4.974, 9.66], [9.943, 1.676, 7.494], [3.88, 6.759, 12.113], [5.21, 1.019, 7.775], [3.805, 9.464, 12.246], [10.405, 0.748, 23.835], [10.332, 1.023, 16.406], [2.043, 9.291, 17.939], [1.656, 3.141, 21.819], [3.408, 4.558, 22.3], [1.656, 1.896, 23.407], [8.662, 7.14, 23.41], [1.542, 2.876, 19.775], [6.908, 4.56, 22.3], [1.466, 2.362, 16.492], [10.422, 9.207, 20.106], [8.818, 3.358, 19.599], [2.795, 6.599, 16.38], [3.157, 5.485, 14.765], [6.888, 3.957, 20.092], [8.667, 8.39, 21.828], [1.65, 3.88, 17.979], [1.658, 5.669, 22.02], [10.409, 9.805, 22.313], [1.659, 8.39, 21.827], [3.543, 0.414, 18.313], [10.489, 4.407, 20.219], [10.412, 8.437, 23.789], [3.407, 8.439, 23.783], [8.657, 1.894, 23.405], [3.406, 3.191, 23.775], [0.346, 8.484, 14.929], [2.88, 5.553, 18.331], [10.406, 3.19, 23.78], [5.157, 0.42, 22.016], [6.605, 6.998, 19.779], [1.514, 1.327, 18.356], [9.01, 4.241, 17.75], [3.399, 9.66, 20.191], [5.202, 8.414, 19.672], [0.991, 7.899, 16.79], [5.159, 5.673, 22.012], [8.258, 1.681, 18.553], [6.905, 3.19, 23.771], [3.272, 4.439, 20.122], [3.405, 9.807, 22.309], [8.284, 7.931, 19.828], [3.412, 5.996, 23.828], [7.044, 9.503, 20.096], [8.659, 0.417, 22.021], [3.51, 1.906, 19.754], [8.667, 8.052, 13.209], [7.6, -0.013, 16.254], [3.407, 0.75, 23.831], [0.866, 2.458, 14.528], [1.655, 0.418, 22.022], [5.155, 3.146, 21.816], [6.907, 9.808, 22.308], [6.829, 2.746, 15.83], [6.909, 5.996, 23.827], [5.018, 4.778, 14.656], [8.663, 3.141, 21.819], [8.66, 5.67, 22.016], [9.356, 10.042, 15.607], [5.014, 3.303, 19.57], [5.156, 1.896, 23.401], [5.16, 7.143, 23.406], [10.408, 5.995, 23.832], [10.409, 4.556, 22.304], [1.218, 6.823, 18.605], [1.659, 7.142, 23.411], [5.424, 1.85, 18.064], [6.91, 8.438, 23.78], [10.288, 1.932, 20.076], [5.158, 8.395, 21.824], [6.905, 0.75, 23.829], [1.838, 8.336, 19.739], [0.357, 2.641, 11.948], [5.691, 2.316, 12.008], [9.528, 0.106, 13.625], [4.583, 4.451, 17.902], [7.248, 4.407, 14.612], [1.476, 5.356, 13.655], [7.949, 3.42, 11.671], [2.714, 3.874, 15.652], [9.861, 8.988, 17.284], [7.096, 1.458, 17.178], [0.323, 1.317, 13.157], [10.011, 6.502, 14.209], [3.604, 7.116, 19.44], [4.939, 9.536, 18.083], [10.286, 9.18, 12.578], [0.438, 3.853, 13.292], [10.061, 0.356, 18.614], [3.228, 1.56, 12.303], [10.48, 6.131, 16.357], [4.692, 3.04, 16.219]]}, "notes_on_the_results": {"known_limit": "Where our DFT code holds a lanthanide's 4f shell in the core, it uses pslibrary's PAW files with an added f projector. That projector was set by agreement with VASP, so a repeat in VASP isn't wholly independent. "}, "run_times": ["melt and quench of 2 cells with the learned potential PET-MAD, 64 runs (164 atoms): 2,379 to 7,115 s each on 4 vCPUs (AMD EPYC, Intel Xeon).", "r²SCAN relaxation in our DFT code, 128 runs (164 atoms): 133 to 1,207 s each on 16 vCPUs (AMD EPYC, Intel Xeon).", "HSE06 single point in our DFT code, 4 runs (164 atoms): 446 to 975 s each on 16 vCPUs (AMD EPYC, Intel Xeon)."]}